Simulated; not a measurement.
{"formula": "Cd2TeS", "space_group": "P-4m2", "property": "Raman spectrum", "method": {"name": "harmonic modes at Γ, from force constants by displacements in r²SCAN+rVV10, and Born charges and Raman tensors by perturbation theory in r²SCAN, with Placzek's formula for a powder's areas at 532 nm and 300 K, off resonance", "program": "The DFT code, with our own scripts for the modes, their symmetries and their areas", "known_error": "In our tests on 40 insulators, half of 110 measured Raman lines were met within 1.4%, and nine in ten within 7%; the line of largest area was the one that is measured strongest in 8 of 10 crystals (whose spectra we took from memory), and no efficiency was set against a measured one."}, "notes": ["Strongest means of largest area. Widths aren't calculated, and a narrow line may stand taller.", "Only a few kinds of bond are examined in naming a mode's motion, so it may also stretch others.", "Stability away from Γ wasn't calculated.", "The values leave out spin–orbit coupling.", "The remaining notes are on the crystal's structure and ground state.", "Without spin–orbit coupling, a narrow gap in r²SCAN+rVV10 of a compound of Sb, Te, Hg or Tl can be too wide as well as too narrow.", "With spin–orbit coupling a gap in r²SCAN+rVV10 is usually too narrow, so it needn't be nearer the real one than the gap without."], "caution": "Some of these results are doubtful; see the notes after them.", "structure": {"cell": {"a": 4.388, "c": 6.136}, "sites": [["Cd", "2g", 0, 0.5, 0.2806], ["Te", "1a", 0, 0, 0], ["S", "1c", 0.5, 0.5, 0.5]], "relaxed_in": "r²SCAN+rVV10", "starting_structure": "a calculated one from the Open Quantum Materials Database"}, "values": {"lines_allowed_by_symmetry": 6, "strongest_line_cm-1": 136, "strongest_line_percent_of_area": 82, "strongest_line_efficiency_1e-9_per_cm_per_sr": 1100, "total_efficiency_1e-9_per_cm_per_sr": 1300, "lines": [{"frequency_cm-1": 41, "symmetry": "E", "area_percent_of_strongest": null, "kinetic_energy_and_motion": "Cd 77%, Te 15%"}, {"frequency_cm-1": 136, "symmetry": "A1", "area_percent_of_strongest": 100, "kinetic_energy_and_motion": "Cd 100%"}, {"frequency_cm-1": 148, "symmetry": "B2", "area_percent_of_strongest": "<1", "kinetic_energy_and_motion": "Te 64%, Cd 36%"}, {"frequency_cm-1": 150, "symmetry": "E", "area_percent_of_strongest": 2, "kinetic_energy_and_motion": "Te 50%, Cd 49%"}, {"frequency_cm-1": 234, "symmetry": "B2", "area_percent_of_strongest": 9, "kinetic_energy_and_motion": "S 92%; stretches Cd–S"}, {"frequency_cm-1": 239, "symmetry": "E", "area_percent_of_strongest": 11, "kinetic_energy_and_motion": "S 83%, Cd 15%; stretches Cd–S"}], "optical_modes_by_where_symmetry_allows_them": {"Raman": "A1", "Raman and infrared": "2B2 + 3E"}, "mean_electronic_permittivity": 6.67}, "ground_state": {"method": "r²SCAN+rVV10", "program": "dft", "energy_above_hull_meV_per_atom": 39, "magnetic_order": "none"}, "notes_on_the_results": {"notes": ["Its lines under 50 cm⁻¹ aren't counted among the strongest, in the shares or in the efficiencies. They lie close to the laser's own line, and their areas go nearly as the inverse square of an unsure frequency. As calculated, and in percent of the strongest line above 50 cm⁻¹, the area is 12 at 41 cm⁻¹.", "In the vibration at 136 cm⁻¹, with the largest move of an atom taken as 0.1 Å, the first-order changes of length include +0.05 Å for Cd–S (2.57 Å long) and −0.06 Å for Cd–Te (2.79 Å long).", "With a least direct gap of only 0.91 eV in r²SCAN+rVV10, the Raman strengths are rough, and in our test a gap of 1.2 eV gave ZnO the wrong strongest line. They grow fast as a gap narrows, so any error in the gap shows in them, and a laser of 2.33 eV that is near the real gap, or above it, gives other strengths, by resonance.", "Polar modes are given at their transverse frequencies, with only the Raman area that is scattered within about 15 cm⁻¹ of those. Their longitudinal and oblique waves scatter at other frequencies, up to 272 cm⁻¹, and are left out of the lines, the total and the shares.", "The remaining notes are on the crystal's structure and ground state.", "Another structure of this formula, one from Alexandria in space group I-42d, lies 19 meV per atom below the crystal."]}, "run_times": {"this_property": ["r²SCAN+rVV10 finite-difference Γ-point phonons with their ground state (4 atoms, 245 k-points): 22 s on 16 vCPUs (AMD EPYC).", "r²SCAN DFPT permittivity and Born charges with their ground state (4 atoms, 245 k-points, 700-point k-mesh for the density and further k-points of its own for the field's response): 52 s on 4 vCPUs (AMD EPYC).", "r²SCAN DFPT Raman tensors and χ⁽²⁾ with their ground state (4 atoms, 144 k-points, 1,296-point k-mesh for the density and further k-points of its own for the field's response): 2.2 min on 16 vCPUs (AMD EPYC).", "Together these used 44 vCPU-minutes."]}}